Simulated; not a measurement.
{"formula": "K2TaI2Br4", "space_group": "P-1", "property": "effective masses", "method": {"name": "r²SCAN+rVV10 without spin–orbit coupling or phonons, as the bare bands' conductivity masses, averaged over each edge's carriers at 300 K", "program": "The DFT code and BoltzTraP2 26.3.1", "known_error": "We have no test on magnets or on bands as narrow as its holes', whose masses depend strongly on the functional, and whose real carriers often hop as small polarons."}, "notes": ["A carrier's mass is the harmonic mean over directions.", "The distance to the next band is the least at one k-point, among the states within 0.1 eV of the edge.", "Spin–orbit coupling on its heavy atoms can change the masses markedly.", "The moments are held in their order, which a real crystal may have lost at 300 K. Another order, even of nearly the same energy, can halve or double a heavy mass.", "The remaining notes are on the crystal's structure and ground state.", "Without a U, the gap in r²SCAN+rVV10 of a compound with moments on an open d shell can be several times too narrow.", "The magnetic orders were compared without spin–orbit coupling, which is strong on Ta, and can change which is lowest.", "r²SCAN+rVV10 can choose the wrong magnetic order, or give one to a crystal that really has none."], "caution": "Some of these results are doubtful; see the notes after them.", "structure": {"cell": {"a": 7.394, "b": 7.4, "c": 7.544, "alpha": 117.59, "beta": 117.07, "gamma": 93.32}, "sites": [["K", "2i", 0.2538, 0.7029, 0.496], ["Ta", "1a", 0, 0, 0], ["I", "2i", 0.2349, 0.1773, 0.4929], ["Br", "2i", 0.2079, 0.7311, 0.9441], ["Br", "2i", 0.2866, 0.2719, 0.0644]], "relaxed_in": "r²SCAN+rVV10", "starting_structure": "a calculated one from the Alexandria database"}, "values": {"electron_mass_mₑ": 2.4, "electron_masses_by_direction_mₑ": {"at 7° from [111]": 1.1, "at 18° from c": 3.9, "at 13° from [1−10]": 18}, "electron_density_of_states_mass_mₑ": 3.1, "effective_density_of_conduction_states_at_300_K_per_cm3": 1.3e+20, "distance_to_the_next_conduction_band_of_its_spin_eV": 0.06, "hole_mass_mₑ": 4.4, "hole_masses_by_direction_mₑ": {"at 12° from [101]": 2.0, "at 16° from the normal to the ac plane": 7.2, "at 10° from [10−1]": 30}, "hole_density_of_states_mass_mₑ": 5.4, "effective_density_of_valence_states_at_300_K_per_cm3": 3.2e+20, "distance_to_the_next_valence_band_of_its_spin_eV": 1.71}, "ground_state": {"method": "r²SCAN+rVV10", "program": "dft", "energy_above_hull_meV_per_atom": 24, "magnetic_order": "antiferromagnetic", "kind_of_order_is_decided_in_this_method": false}, "notes_on_the_results": {"notes": ["The gap of these bands, 0.40 eV, is well under HSE06's, 1.22, so their edges may be other states than the real ones, or have other shapes.", "The magnetic cell is twice as large as the crystal's primitive cell. That folds the bands, so the next band can be the same one, brought from another wavevector.", "The remaining notes are on the crystal's structure and ground state.", "The crystal's relaxation began in space group C2/m with 9 atoms in the primitive cell, and didn't keep that symmetry."]}, "run_times": {"this_property": ["r²SCAN+rVV10 single point with band energies, 5 runs (18 atoms, 168 k-points, spin-polarised): from 85 s (bands at 56 k-points) to 3.8 min (bands at 320 k-points) on 16 vCPUs (Intel Xeon), summing to 14 min.", "BoltzTraP2, band interpolation and Boltzmann transport (18 atoms, 8 bands, 582 irreducible k-points): 8 s on 4 vCPUs (AMD EPYC).", "Together these used 3.7 vCPU-hours."]}}